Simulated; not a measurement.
{"formula": "Ca3PbTe4", "space_group": "Cmmm", "property": "refractive index and optical absorption", "method": {"name": "r²SCAN with spin–orbit coupling, by independent particles, with the shift that would give HSE06's gap without the coupling, and without excitons, local fields or phonons", "program": "dft", "known_error": "In our tests it missed 15 measured gaps of compounds of Tl, Pb or Bi by 0.4 eV on average, mostly too low, and eight refractive indices were 4% too high."}, "notes": ["Each transition is smeared by 0.1 eV, which limits how well an onset is placed.", "The remaining notes are on the crystal's structure and ground state.", "The gap in r²SCAN+rVV10 is typically 20 to 30% too narrow, by our tests.", "With spin–orbit coupling a gap in r²SCAN+rVV10 is usually too narrow, so it needn't be nearer the real one than the gap without."], "values": {"refractive_index_at_long_wavelengths": 2.79, "electronic_permittivity": 7.76, "refractive_index_at_589_nm": 3.21, "refractive_index_at_589_nm_by_polarisation": {"along a": 3.19, "along b": 3.13, "along c": 3.3}, "birefringence_at_long_wavelengths": 0.04, "birefringence_at_589_nm": 0.172, "abbe_number": null, "onset_of_direct_absorption_at_1_per_μm_eV": 2.36, "onset_above_band_gap_eV": 0.06, "onset_of_direct_absorption_at_10_per_μm_eV": 2.58, "direct_absorption_at_589_nm_per_μm": 0, "efficiency_of_an_ideal_solar_cell_0.5_μm_thick_by_direct_absorption_percent": 14.6}, "structure": {"cell": {"a": 9.059, "b": 12.796, "c": 4.516}, "sites": [["Ca", "2a", 0, 0, 0], ["Ca", "4f", 0.25, 0.25, 0.5], ["Pb", "2b", 0.5, 0, 0], ["Te", "4h", 0.2447, 0, 0.5], ["Te", "4i", 0, 0.2476, 0]], "relaxed_in": "r²SCAN+rVV10", "starting_structure": "a calculated one from the Alexandria database"}, "ground_state": {"method": "r²SCAN+rVV10", "program": "dft", "energy_above_hull_meV_per_atom": 16, "magnetic_order": "none"}, "notes_on_the_results": {"notes": ["Every transition is moved up by 0.37 eV, which without the coupling would make the least direct gap 2.79 eV, as in HSE06. The coupling narrows r²SCAN's least direct gap by 0.43 eV, to 2.00 eV, which the shift makes 2.36 eV. It narrows r²SCAN's band gap by 0.39 eV, and the same change turns the 2.69 eV in HSE06 into 2.30 eV.", "Some polarisation reaches 1 per μm at 2.36 eV, and at 2.49 eV all of them do, a spread of 0.13 eV. By axis, it is first reached at 2.39 eV along a, 2.49 eV along b and 2.36 eV along c.", "Up to 9 eV, the mean ε₂, smoothed by 0.1 eV, has a peak of 15 at 4.6 eV.", "The mean index rises by 0.5498 from 656 to 486 nm, for an Abbe number of 4.0, which doesn't count, since the crystal absorbs at or near those wavelengths.", "Sunlight (AM1.5G) offers 9.0 mA/cm² above the band gap of 2.30 eV, of which a film 500 nm thick on a mirror, with no reflection at its front, absorbs 7.9 by direct transitions. With only the radiative loss of a perfect absorber with that gap, a film's efficiency would be 14.6%.", "Without the coupling, by the same functional and shift, absorption would reach 1 per μm at 2.99 eV, which is 0.30 eV above its band gap of 2.69 eV; the spread between polarisations would be 0.30 eV; the index at 589 nm would be 3.00; the Abbe number would be 7.5; a film's efficiency would be 4.7%.", "HSE06's own gap with the coupling is 2.19 eV, where this spectrum takes 2.30."]}, "run_times": {"this_property": ["r²SCAN single point, 2 runs (8 atoms): 10 s (32 k-points) and 12 s (128 k-points) on 4 vCPUs (Intel Xeon).", "r²SCAN single point with band energies, 2 runs (8 atoms, 32 k-points): 10 s (bands at 15 k-points) and 28 s (bands at 63 k-points) on 4 vCPUs (Intel Xeon).", "HSE06 single point with band energies (8 atoms, 45 k-points, bands at 7 k-points): 25 s on 16 vCPUs (Intel Xeon).", "r²SCAN+SOC single point with band energies (8 atoms, 32 k-points, with a search for the band edges over many further k-points): 14 s on 16 vCPUs (Intel Xeon).", "r²SCAN+SOC single point with independent-particle optics (8 atoms, 96 k-points, 2,592-point k-mesh for the optics, 230 bands): 9.1 min on 16 vCPUs (Intel Xeon).", "r²SCAN single point with independent-particle optics (8 atoms, 96 k-points, 2,592-point k-mesh for the optics, 115 bands): 54 s on 16 vCPUs (Intel Xeon).", "r²SCAN single point with independent-particle optics (8 atoms, 54 k-points, 115 bands, k·p interpolation between the k-points): 85 s on 4 vCPUs (Intel Xeon).", "Together these used 3.0 vCPU-hours."]}}